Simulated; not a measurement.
{"formula": "SrAl2Si2O8", "space_group": "P2_1/c", "property": "spin–orbit splittings at the band edges", "method": {"name": "r²SCAN with spin–orbit coupling", "program": "dft", "known_error": "In our tests on 11 semiconductors with no atom heavier than tellurium, r²SCAN's split-off energies were typically 5% under the measured ones (in Carrier and Wei, arXiv:cond-mat/0403409), while its gaps are usually too narrow, and its spin splittings have had only one test against measurement (Sakano et al., arXiv:1205.3005)."}, "notes": ["The bands, and so the gap, were made self-consistent with spin–orbit coupling, with no atom moved.", "The crystal has an inversion, which with time reversal keeps every level twofold, so no band's spins are split.", "Coordinates of k are in the reciprocal axes of the conventional cell.", "The remaining notes are on the crystal's structure and ground state.", "The gap in r²SCAN is typically 20 to 30% too narrow, by our tests."], "values": {"r²SCAN_gap_without_the_coupling_eV": 5.57, "r²SCAN_gap_with_the_coupling_eV": 5.57, "valence_top_at": "near k = (0.25, 0, 0.08)", "conduction_bottom_at": "Γ", "valence_spin_splitting_meV": 0, "valence_spin_splitting_coefficient_α_eV_Å": 0, "conduction_spin_splitting_meV": 0, "conduction_spin_splitting_coefficient_α_eV_Å": 0}, "structure": {"cell": {"a": 8.347, "b": 9.39, "c": 8.904, "beta": 90.3}, "sites": [["Sr", "4e", 0.2495, 0.0882, 0.1098], ["Al", "4e", 0.0704, 0.6937, 0.0552], ["Al", "4e", 0.4313, 0.075, 0.7317], ["Si", "4e", 0.0607, 0.08, 0.7401], ["Si", "4e", 0.4438, 0.6998, 0.0607], ["O", "4e", 0.0065, 0.0745, 0.3104], ["O", "4e", 0.0565, 0.6309, 0.6241], ["O", "4e", 0.0594, 0.1905, 0.6004], ["O", "4e", 0.2402, 0.0755, 0.8127], ["O", "4e", 0.2662, 0.653, 0.0106], ["O", "4e", 0.4314, 0.1906, 0.5787], ["O", "4e", 0.446, 0.6353, 0.6203], ["O", "4e", 0.4897, 0.0928, 0.3077]], "relaxed_in": "r²SCAN", "starting_structure": "a calculated one from the Open Quantum Materials Database"}, "ground_state": {"method": "r²SCAN", "program": "dft", "energy_above_hull_meV_per_atom": 0, "magnetic_order": "none"}, "notes_on_the_results": {"notes": ["Without the coupling, neither edge is a threefold level that lies clear of the other bands, so no split-off energy is given."]}, "run_times": {"this_property": ["r²SCAN+SOC single point with band energies (52 atoms, 16 k-points, with a search for the band edges over many further k-points): 52 s on 16 vCPUs (Intel Xeon)."]}}